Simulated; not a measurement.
{"formula": "C10H16B2N2O2", "space_group": "C2/c", "property": "Bader charges", "method": {"name": "r²SCAN+rVV10, with Bader's analysis of the density", "program": "our DFT code", "known_error": "In our tests on over 100 crystals, our DFT code's and VASP's mean charges of an element differed by 0.01 e in the median, and by about 0.3 e at most, in perchlorates, where our DFT code's match a calculation with all the electrons."}, "notes": ["Sites are numbered by element in the order of the structure's list, and are given only where an element's atoms differ by 0.05 e or more.", "A Bader charge is not an oxidation state: in a salt it's usually smaller, and in an alloy it also counts how the atoms share the space.", "Our own script averages the atoms' charges, and gives any maximum of the density on a bond between two like atoms of a non-metal or metalloid to those atoms.", "The remaining notes are on the crystal's structure and ground state.", "In a crystal of molecules, the gap in r²SCAN+rVV10 was typically 35 to 45% narrower than by G₀W₀ in our tests."], "structure": {"cell": {"a": 11.562, "b": 11.056, "c": 8.661, "beta": 91.4}, "sites": [["C", "8f", 0.0346, 0.0467, 0.1856], ["C", "8f", 0.0361, 0.2657, 0.1856], ["C", "8f", 0.0695, 0.1557, 0.1221], ["C", "8f", 0.1349, 0.3064, 0.7163], ["C", "8f", 0.215, 0.4371, 0.5236], ["H", "8f", 0.0618, 0.0376, 0.6341], ["H", "8f", 0.0845, 0.3062, 0.8206], ["H", "8f", 0.1026, 0.2357, 0.6374], ["H", "8f", 0.1249, 0.158, 0.0228], ["H", "8f", 0.1996, 0.3685, 0.4339], ["H", "8f", 0.2088, 0.4739, 0.9706], ["H", "8f", 0.1971, 0.0762, 0.429], ["H", "8f", 0.2246, 0.2842, 0.7486], ["B", "8f", 0.0555, 0.483, 0.1876], ["O", "8f", 0.0785, 0.3685, 0.1229], ["N", "8f", 0.1307, 0.4244, 0.6439]], "relaxed_in": "r²SCAN+rVV10", "starting_structure": "a measured one from the Crystallography Open Database"}, "values": {"mean_charges_e": {"C": 0.23, "H": 0.03, "B": 1.51, "O": -1.39, "N": -1.55}, "charges_of_unlike_sites_e": {"C1": -0.03, "C2": 0.54, "C3": -0.03, "C4": 0.35, "C5": 0.34, "H1": 0.05, "H2": 0.04, "H3": 0.0, "H4": 0.06, "H5": 0.01, "H6": 0.05, "H7": 0.03, "H8": 0.02}, "mean_basin_volumes_Å3": {"C": 9.8, "H": 6.6, "B": 5.4, "O": 15.1, "N": 13.3}}, "ground_state": {"method": "r²SCAN+rVV10", "program": "our DFT code", "energy_above_hull_meV_per_atom": 231, "magnetic_order": "none"}, "notes_on_the_results": {"notes": ["The basins leave out 2% of the cell, where the density is under 0.001 electrons per bohr³.", "The remaining notes are on the crystal's structure and ground state.", "Its volume ends 6% smaller than in the measured structure from which it began. The calculation leaves out thermal and zero-point expansion."]}, "run_times": {"this_property": ["Our DFT code, r²SCAN+rVV10 single point with Bader charges (64 atoms, 100 k-points): 35 s on 16 vCPUs (Intel Xeon)."]}}